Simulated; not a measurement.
{"formula": "SbSCl", "space_group": "Pnma", "property": "Bader charges", "method": {"name": "r²SCAN+rVV10, with Bader's analysis of the density", "program": "our DFT code", "known_error": "In our tests on over 100 crystals, our DFT code's and VASP's mean charges of an element differed by 0.01 e in the median, and by about 0.3 e at most, in perchlorates, where our DFT code's match a calculation with all the electrons."}, "notes": ["A Bader charge is not an oxidation state: in a salt it's usually smaller, and in an alloy it also counts how the atoms share the space.", "Our own script averages the atoms' charges, and gives any maximum of the density on a bond between two like atoms of a non-metal or metalloid to those atoms.", "The values leave out spin–orbit coupling.", "The remaining notes are on the crystal's structure and ground state.", "The gap in r²SCAN+rVV10 is typically 20 to 30% too narrow, by our tests.", "With spin–orbit coupling a gap in r²SCAN+rVV10 is usually too narrow, so it needn't be nearer the real one than the gap without."], "structure": {"cell": {"a": 7.954, "b": 3.877, "c": 9.83}, "sites": [["Sb", "4c", 0.1206, 0.25, 0.1356], ["S", "4c", 0.3284, 0.25, 0.4563], ["Cl", "4c", 0.0195, 0.25, 0.6929]], "relaxed_in": "r²SCAN+rVV10", "starting_structure": "a calculated one from the Open Quantum Materials Database"}, "values": {"mean_charges_e": {"Sb": 1.42, "S": -0.79, "Cl": -0.63}, "mean_basin_volumes_Å3": {"Sb": 20.9, "S": 25.7, "Cl": 29.2}}, "ground_state": {"method": "r²SCAN+rVV10", "program": "our DFT code", "energy_above_hull_meV_per_atom": 0, "magnetic_order": "none"}, "run_times": {"this_property": ["Our DFT code, r²SCAN+rVV10 single point with Bader charges (12 atoms, 126 k-points): 27 s on 4 vCPUs (Intel Xeon)."]}}